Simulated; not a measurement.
{"material": "amorphous Ge₄₇S₂₉Te₂₄", "nominal_atomic_percent": {"Ge": 47.0, "S": 29.0, "Te": 24.0}, "how_its_cells_were_made": "A learned potential (a NEP) cooled 6 melts of about 100 atoms (starting temperature 1200 K) at 0.7 to 2.1 K/ps, under 0.3 GPa, and another, PET-MAD, annealed them. VASP, in r²SCAN+rVV10 without spin, then relaxed each glass's atoms and volume at 0 K. The melts were cooled under a load, which was chosen to bring six trial glasses near their measured densities. So fast a quench leaves more disorder than a real glass has, and the composition may really crystallise or unmix.", "cell": "Number 4 of 6. One cell's values scatter about the glass's.", "atoms_in_the_cell": {"Ge": 47, "S": 29, "Te": 24}, "structure": {"method": "A learned potential's quench, last relaxed in r²SCAN+rVV10 by our DFT code.", "cubic_cell_side_angstrom": 13.924, "positions_angstrom": {"Ge": [[13.33, 0.12, 1.69], [9.16, 0.57, 11.38], [12.7, 1.2, 9.93], [13.66, 4.57, 7.45], [7.8, 3.96, 13.28], [8.28, 4.31, 9.55], [2.68, 11.6, 6.21], [6.56, 7.05, 12.51], [7.76, 6.43, 1.87], [10.2, 7.18, 10.87], [4.09, 11.52, 12.67], [5.04, 10.55, 5.91], [2.2, 1.42, 8.72], [0.94, 10.69, 10.07], [4.82, 5.72, 3.79], [3.88, 8.71, 8.48], [0.43, 4.8, 9.95], [2.68, 1.37, 4.68], [3.28, 2.64, 13.55], [4.91, 5.59, 7.41], [9.51, 5.73, 3.46], [12.63, 12.71, 11.64], [13.53, 0.92, 6.28], [5.7, 13.06, 13.87], [8.84, 1.6, 4.08], [10.68, 4.61, 10.36], [11.48, 9.84, 7.71], [8.05, 10.49, 13.03], [0.23, 6.11, 1.56], [1.82, 8.52, 5.4], [8.85, 0.14, 8.92], [2.79, 5.57, 10.42], [5.33, 8.87, 4.04], [11.0, 1.25, 6.06], [12.12, 11.73, 1.82], [1.58, 9.11, 12.05], [3.31, 0.03, 2.61], [11.14, 4.04, 2.59], [9.06, 9.97, 2.44], [6.92, 8.8, 2.17], [13.8, 2.59, 2.21], [11.9, 9.05, 10.83], [12.62, 8.39, 3.49], [0.98, 6.74, 13.04], [1.63, 0.72, 13.33], [6.42, 12.96, 3.37], [5.64, 12.77, 9.76]], "S": [[5.85, 9.35, 7.69], [5.38, 10.76, 11.06], [6.2, 9.23, 0.14], [9.9, 2.28, 2.03], [7.79, 12.14, 9.12], [6.28, 7.0, 4.95], [10.59, 13.5, 7.65], [13.31, 5.89, 11.62], [2.81, 10.68, 8.51], [6.43, 1.2, 3.7], [9.83, 9.54, 0.42], [13.27, 0.6, 13.27], [0.62, 2.57, 10.64], [4.39, 11.99, 2.98], [1.07, 2.67, 6.93], [6.82, 4.61, 11.28], [2.9, 9.96, 13.72], [7.42, 12.57, 1.33], [0.67, 0.1, 4.46], [12.7, 4.16, 0.83], [12.74, 3.33, 4.07], [8.62, 6.24, 13.69], [10.93, 10.77, 9.76], [12.33, 7.55, 1.45], [2.85, 5.48, 12.67], [3.9, 7.64, 10.45], [1.57, 13.15, 1.23], [4.6, 0.92, 0.9], [2.95, 7.15, 7.16]], "Te": [[7.37, 2.15, 8.16], [2.35, 3.44, 2.05], [10.27, 12.77, 12.93], [2.59, 13.23, 11.35], [10.08, 8.26, 4.35], [8.67, 4.12, 5.27], [10.18, 2.83, 12.37], [7.35, 11.71, 5.45], [7.62, 6.38, 8.06], [10.49, 7.12, 8.16], [3.13, 7.72, 3.05], [11.55, 3.0, 8.1], [8.03, 8.71, 10.87], [5.93, 4.57, 1.73], [13.7, 6.8, 5.24], [10.05, 12.19, 3.48], [4.02, 4.03, 5.53], [6.51, 0.7, 11.86], [13.1, 10.18, 12.93], [3.95, 0.01, 6.74], [4.15, 3.7, 9.25], [13.76, 10.69, 3.76], [13.64, 8.51, 8.85], [0.15, 13.3, 8.33]]}}, "density": {"method": "The volume that VASP's r²SCAN+rVV10 gave after the learned potential's quench.", "known_error": "It was about 4% under the measured density in 32 chalcogenide glasses and films.", "g_per_cm3": 4.56}, "thermal_conductivity": {"method": "Calculated by the harmonic theory of Allen and Feldman, in r²SCAN+rVV10 without spin, by our plane-wave PAW DFT code. That relaxed the cell's atoms again at its volume, to 0.003 eV/Å, and found its force constants by perturbation theory, at 300 eV and Γ. They were interpolated to 4×4×4 wavevectors, with the long-ranged forces of the Born charges. A mode's diffusivity sums its couplings to the others by the heat flux, and we gave that sum's delta function a Gaussian's standard deviation of 0.46 meV, which is four spacings of the lower half of the modes. The modes have Bose–Einstein statistics, and the structure is frozen at every temperature. Anharmonicity, the long free paths of sound waves, any electrons' heat and a film's interfaces are left out.", "known_error": "It usually reads low, and it failed its check on changes. For about 35 chalcogenide glasses and films at room temperature, it gave a median of about 0.75 of the measured value, and 0.6 to 1.15 for eight in ten. Most bulk selenides read about 0.7, as did Ge₂Sb₂Te₅, the best-measured film, while one laboratory's films and two Te-rich glasses mostly read high. It followed the changes among bulk Ge–Ga–Se glasses, but among like tellurides it did worse than assuming none. Other temperatures are unchecked, and many such glasses soften or crystallise below 600 K.", "at_300_k_w_per_m_k": 0.181, "along_x_y_and_z_at_300_k_w_per_m_k": [0.187, 0.187, 0.168], "by_temperature_w_per_m_k": {"100 K": 0.158, "150 K": 0.171, "200 K": 0.177, "250 K": 0.179, "300 K": 0.181, "400 K": 0.183, "500 K": 0.184, "600 K": 0.184}}, "dielectric_response": {"method": "Perturbation theory in r²SCAN+rVV10 by our DFT code, on one shifted k-point, with the ions' part from the harmonic modes at Γ. One soft mode can dominate that part in a cell.", "known_error": "These weren't checked against measurements, and defect levels in a quenched cell's gap can inflate them. In 99 chalcogenide cells the electronic constant was a median 6% above that of a method in VASP, and the static one 9%. In this cell, the program warned that the k-points may be too few for this response.", "electronic_dielectric_constant": 13.5, "static_dielectric_constant": 24.0, "mean_born_charges_e": {"Ge": 2.16, "S": -2.32, "Te": -1.44}}, "notes_on_the_results": {"remarks": ["1 of the 6 melts showed Bragg peaks at first, and ended amorphous only when cooled again, faster."]}, "run_times": ["r²SCAN+rVV10 relaxation, perturbation theory with a field and Allen–Feldman sums in our DFT code (100 atoms): 802 s on 16 vCPUs (AMD EPYC)."]}